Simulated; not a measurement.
{"formula": "Ag6GeF12", "space_group": "R-3", "property": "electric field gradients and quadrupole couplings", "method": {"name": "r²SCAN", "program": "dft", "known_error": "In our tests on 74 crystals, none a known magnet or with a U, 83 quadrupole couplings lay typically 10% from the measured ones, but small ones can be far off, and in four salts with nearly degenerate d orbitals Fe's Mössbauer splittings were mostly 1.6 to 3 times too large."}, "notes": ["The gradients are for atoms at rest. Vzz is the tensor's principal value of largest size. A coupling is the size of eQVzz/h, for the isotope's tabulated quadrupole moment Q (Stone, IAEA, INDC(NDS)-0833, 2021). A site's number counts its element's sites in the structure's order.", "The gradients are those of the magnetic state, whose order, uneven filling of the orbitals or slight distortion can give a site a gradient or an asymmetry that the structure's symmetry forbids. Where it makes a site's atoms differ, the largest is given. An NQR line leaves out the hyperfine field of that order, which would split it.", "The remaining notes are on the crystal's structure and ground state.", "Without a U, r²SCAN can turn an insulating oxide or halide with moments into a metal.", "r²SCAN can give a metal moments that are too large, or that the real one lacks, and can choose the wrong order."], "caution": "Some of these results are doubtful; see the notes after them.", "structure": {"cell": {"a": 9.981, "c": 9.678}, "sites": [["Ag", "18f", 0.0423, 0.2475, 0.6513], ["Ge", "3a", 0, 0, 0], ["F", "18f", 0.0229, 0.2333, 0.3988], ["F", "18f", 0.06, 0.1701, 0.8939]], "relaxed_in": "r²SCAN", "starting_structure": "a calculated one from the Open Quantum Materials Database"}, "values": {"sites": {"Ag": {"Vzz_1e21_V_per_m2": 2.97, "asymmetry": 0.15}, "Ge": {"Vzz_1e21_V_per_m2": 0.54, "asymmetry": 0.0, "Vzz_axis": "along c", "isotope": "73Ge", "quadrupole_coupling_size_MHz": 2.58, "highest_NQR_line_MHz": 0.429}, "F1": {"Vzz_1e21_V_per_m2": 6.13, "asymmetry": 0.56}, "F2": {"Vzz_1e21_V_per_m2": 13.3, "asymmetry": 0.15}}}, "ground_state": {"method": "r²SCAN", "program": "dft", "energy_above_hull_meV_per_atom": 4, "magnetic_order": "ferromagnetic", "kind_of_order_is_decided_in_this_method": false}, "notes_on_the_results": {"notes": ["By Löwdin's projections, Ge's p orbital along the axis of Vzz holds 0.46 electrons, and the two across it 0.47 each on average. These counts move charge from anions to cations, so they compare only between sites with like neighbours, and to about 0.03 electron. In our tests an imbalance of under 0.2 electron followed the gradient poorly.", "At Ag, F1 and F2, a coarser mesh of k-points may change the gradient by up to a quarter, or by 0.04 × 10²¹ V/m² where it is small.", "The remaining notes are on the crystal's structure and ground state.", "The magnetic order is undecided, since the lowest states are too close to rank with confidence.", "The ground state's Fermi level lies about 0.3 eV below a gap of about 1.5 eV, with 2 holes between them for every 19 atoms."]}, "run_times": {"this_property": ["r²SCAN single point with electric field gradients, 2 runs (19 atoms, spin-polarised): 43 s (320 k-points) and 80 s (800 k-points) on 16 vCPUs (AMD EPYC).", "r²SCAN single point (19 atoms, 324 k-points, spin-polarised): 56 s on 16 vCPUs (AMD EPYC).", "Together these used 48 vCPU-minutes."]}}